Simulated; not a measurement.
{"formula": "GdFeO3", "space_group": "Pnma", "property": "a calculation that gave no result", "of": "the optical frequencies, with the atoms that move in each", "method": {"name": "lattice dynamics at Γ, starting from the crystal as relaxed in rev-vdW-DF2", "program": "VASP 6.6.1", "in_general": "The harmonic frequencies at the zone centre of the primitive cell are calculated in the ground state's own method and magnetic order, for a metal or an insulator. They leave out the longitudinal shift, anharmonicity and the rest of the zone, so they can't show that a crystal is stable. Against 15 or more crystals' measurements, r²SCAN's and HSE06's highest frequency was typically 2 or 3% off, more if soft. Our DFT code gives the force constants, or VASP the forces on displaced atoms, from which our own scripts take them. The scripts impose the crystal's symmetry and the acoustic sum rule, and find the modes."}, "notes": ["Its times may leave out other runs that it had begun."], "structure": {"cell": {"a": 5.652, "b": 7.629, "c": 5.315}, "sites": [["Gd", "4c", 0.0688, 0.25, 0.4818], ["Fe", "4a", 0, 0, 0], ["O", "4c", 0.4659, 0.25, 0.6043], ["O", "8d", 0.1964, 0.5536, 0.6947]], "relaxed_in": "rev-vdW-DF2", "starting_structure": "a measured one from the Crystallography Open Database"}, "notes_on_the_results": {"notes": ["VASP's energy converged, but its forces still moved by over 0.0005 eV/Å between restarts, which our script counted as an unconverged SCF. That test of ours is probably too strict here."]}, "run_times": {"this_calculation": ["VASP, rev-vdW-DF2 forces in one displaced cell for Γ phonons, 2 runs (20 atoms, 180 k-points, spin-polarised): 47 to 52 min each on 16 vCPUs (AMD EPYC).", "VASP, rev-vdW-DF2 forces in one displaced cell for Γ phonons, with its SCF unconverged (20 atoms, 180 k-points, spin-polarised): 51 min on 16 vCPUs (AMD EPYC).", "Together these used 40 vCPU-hours."]}}